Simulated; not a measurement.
{"film": "ZrAl3", "face": "D0₂₃-ZrAl₃(110)", "precursor": "ZrBr4", "co_reactants": ["Al(CH3)3", "H2"], "about": "A calculated cycle of thermal atomic layer deposition (ALD), in growth on one face of the film itself, so it says nothing of nucleation on another material. Its values are calculated, and use a measurement only where they say so. The precursor and the process may never have been tried, and volatility wasn't calculated. * marks an adsorbed species, (g) a gas and (s) a solid. Formulas show which atoms are joined, and no multiple bonds.", "caveat": "In rev-vdW-DF2's tests of this slab with Cl, CO and an adatom, a finer k-mesh than the energies' moved an energy of adsorption by up to 0.03 eV (1.9%), a wider cell (where the site was the same) by 0.01 eV (0.7%), and more held layers by 0.05 eV (3.6%), where the percentages are of those energies' mean size. The film is taken to be this form of the crystal, though it may grow in another, or be amorphous.", "series": ["Thermal ALD on D0₂₃-ZrAl₃(110) with Al(CH3)3 and then H2, in which the metal's precursor changes", "Thermal ALD on D0₂₃-ZrAl₃(110) from ZrBr4, in which the co-reactant changes", "Thermal ALD from ZrBr4 and Al(CH3)3 and then H2, in which the film or its face changes"], "conditions": "ZrBr4 at 10 Pa for 2 s, then Al(CH3)3 at 100 Pa for 10 s, then H2 at 100 Pa for 10 s, each followed by 5 s in vacuum. Single Al(CH3)3 units are in equilibrium with larger molecules, which are taken to land as such units with no barrier.", "method": {"slab": "The slab was cut from the crystal at rev-vdW-DF2's lattice (a = 4.007, c = 17.296 Å), and is 8.6 Å thick, with its lowest 57% of atoms held and Al outermost. In rev-vdW-DF2 it had the lowest surface energy of 26 endings of 5 low-index faces that aren't polar, each in its smallest cell, at chemical potentials midway between those of the film's equilibria with its two neighbouring solids.", "dft": "Plane-wave PAW DFT in our DFT code. Each adsorbed fragment and each step was calculated alone on a slab about 11 to 14 Å wide. Learned potentials proposed poses and paths, and rev-vdW-DF2 gave the structures and the adsorbates' harmonic vibrations. r²SCAN+rVV10, optB88-vdW and RPBE are single points on those. optB88-vdW is close kin to rev-vdW-DF2, so their agreement shows little. RPBE has no dispersion, and can leave a molecule unbound on those structures, which acts as a false barrier to its landing, so its kinetics means little for bulky precursors.", "network": "The steps were listed by rule: the loss of each ligand, the scissions of small fragments, chosen transfers of H and of ligands, and the ways to volatile products. A step outside that list may be faster. A metal complex or silane that any of our cycles doses is taken only in the pose in which it lands, even where a step makes it on the face. Some have a form that is lower by 0.2 to about 2 eV, so such a step can be far too slow. No step here joins C* to C2*, which can matter. The co-reactant by itself runs on all this cycle's steps, which depend on the precursor's ligands, so its own deposit, and whether growth counts as self-limited, can differ greatly between cycles on one face.", "rates": "Harmonic transition-state theory, on the adsorbates' own modes less a saddle's lowest, with those under 50 cm⁻¹ raised to that, and ideal gases with their full entropy. There's no tunnelling, and equivalent paths count once. Diffusion and a molecule's landing in its adsorbed state are assumed to have no barrier. An atom joins or leaves a solid, with no barrier, as a bare adatom. On a flat face a lone one usually lies well above the solid, so the last ligand may leave more easily at a real step or island. A metal atom can also do so with one of the face's O, as at a kink, and in a further run with one halogen. Either can give etching, which may or may not be real. Where DFT's layers of a compound film's own elements, or of Al or Zn, gather into islands, atoms also pass straight between those and the solids, which can speed etching as well as growth, though a step's values are a lone adatom's. Other atoms first have to leave theirs.", "simulation": "Our own mean-field rate equations, with 15 sites a nm² and nothing fitted to measurements, ran from the clean face for up to 100 cycles. Residues can go on building up for thousands, so even a growth that isn't marked as still changing may later fall, or stop. By-products never return, one with a metal, Si or B but no C or H leaves no faster than its vapour pressure in that functional allows (where it isn't also a reactant, and the calculated solids and 100 Pa of O2 can make it up; RPBE's is often many powers of ten above the others', and can give false etching), and the face keeps its structure. In a cycle, residues stay on top and block the face, and a solid that their chemical potentials favour is only noted. The precursor was also run by itself, on the steps that all its cycles on this face share, and once more with its metal's carbides, nitrides, oxides and phosphides free to grow and one atomic layer of the film within reach. Any carbon of its own can also become graphite, with no barrier, in a third such run, and in no other. In those three its own O, and its N except on a nitride, are crowded as its other fragments are. No other solid has a surface of its own, so the model can miss the growth of an oxide that ends a real window. The cycles ended sooner only where they repeated exactly, or were very slow to integrate. Any others are marked as still changing if their deposit varied by over 5% plus 0.005 atoms a nm² in the last 30, unless they swing. A swing's mean can depend on the time steps. The metal and each calculated compound of the film's two elements can grow, with no barrier to nucleation or to mixing, though a bare metal atom reaches a compound only through its pure solid, and one atomic layer of the earlier film can react in each cycle, or in the whole of a reactant's run by itself. Many windows rest on that depth. Bare foreign adatoms that are under 1e-20 a site name no solid, unless the face also holds islands of them, or bare carbon chains.", "crowding": "A fragment's binding weakens as in DFT's layers of it, or of one with the same two or more atoms other than H, and steeply beyond the densest, which a small cell can make too sharp for a large ligand. Any other, and NH3, is raised by the layer's spreading pressure times its van der Waals footprint, and if it's volatile by at most its binding. Any attraction in DFT's layers is left out, unless single atoms gather into islands. A gas with a calculated vapour pressure counts as volatile above 1e-4 Pa, a sharp switch that can itself start or stop the growth. Only this cycle's own layers lend their curves, so another cycle on this face may crowd the same fragment differently. A molecule that may lie on top of the layer takes almost no room, so one that evaporates slowly can pile up past a layer. A metal complex's saddle is raised as its reactants are, and any other by the mean of its two sides. There are no hydrogen bonds between unlike species, so NH3 and H2O are hindered too much. In 5678 of our rev-vdW-DF2 calculations of a fragment or a saddle in a layer of another, made after this rule was chosen, the mean rise was 0.52 eV, and 0.80 eV by this rule, whose mean error was 0.50 eV (77% of the rises' mean size). 40% of those layers were of O, CO, Cl or F, and 75% on pure metals. A full layer can jam, since a step's products need their whole size in it, which can give a false lack of growth. Growth can be very sensitive to those sizes: making one residue 7% smaller cut one cycle's a hundredfold, and giving fragments that differ only in H their own sizes, in place of one, moved some onsets by over 200 K, in several functionals alike. The model also assumes that H crowds only H, that bare metal atoms crowd only each other, that a co-reactant's own O, N, halogen, Si, B, Al or Zn species crowd only each other (but for O beside a halide or oxide precursor), and that all the rest crowd each other. In DFT's layers those groups do crowd each other. The assumption stands in for a real layer's defects and for reactions on top of it, so the groups' amounts can add up to more than a real face holds. One further run has a single group."}, "checks_against_measurements": ["This model missed our pass mark against published processes (70% of each outcome right, and temperatures within 50 K, better than guessing their median and 75% in order). So did an earlier version, whose cases guided its changes. It ran at its own doses, on flat faces, and is fitted to no case, but wasn't built blind to any. Growth counted, self-limited or not, at any temperature that the paper tried, unless one foreign solid stayed favoured. The figures are rev-vdW-DF2's. Its new cases are too few for a pass. Of 6 processes that grew the metal, it grew it in 3, but all of those are just old cases with one more dose. In 6 that grew an oxide or a nitride, it grew no metal, but nothing else either. For 7 precursors, its temperatures of decomposition were a mean 219 K from the published ones (42% of the absolute temperature; +162 K with its sign), or 120 K (23%; +40 K) if their carbon can become graphite, against 85 K for guessing their median. Many of the published ones are only upper bounds, and one is disputed. On the old cases, which are no test of the changes, it grew the metal in 19 of the 24 that did (RPBE in 4, and rev-vdW-DF2 in 2 if every adsorbate crowds every other), and wrongly in 3 of the 11 that didn't. It was off by 78 K (16%; +58 K) in 18 lowest reported temperatures of growth, against 47 K for guessing, and by 267 K (50%; +255 K) in 8 of decomposition, or 126 K (24%; +37 K) with graphite, against 86 K. Temperatures outside 50 to 650 °C count as those ends, and without graphite 9 of the 15 precursors didn't decompose below 650 °C. Most of the processes that grew the metal burn the ligands of Ru, Rh or Ir, and none confirms the model's growth from a chloride, or of a silicide or an aluminide.", "The model also missed our pass mark on published processes for Co, Cu, Ni, Pt, W and four nitrides, with no silicide or aluminide among them. They were listed beforehand, but the model was then changed after runs on closely related cycles, and a few weren't calculated. In rev-vdW-DF2 it grew the metal in 13 of 15 that did (7 if every adsorbate crowds every other, and 4 in RPBE), though two of those were only a Cu precursor's own decomposition. The count stayed at 13 until more of nitrogen's steps were added, which made it 14, but that came after these results had been seen, so the gain is no test. It grew the metal in just 2 of 12 more that had been set aside as poorer tests. It grew a conducting nitride in 2 of 10 that did, and only from 450 °C. Of 28 that gave an oxide, another nitride or nothing, it wrongly grew the conductor in 11 (4 with that crowding), and nothing in 14. With O₂ or O₃ as the only co-reactant, all 12 processes of Co, Cu, Ni and W really gave oxides, but it gave the metal in 7. It was off by a mean 122 K (23% of the absolute temperature; +89 K with its sign) in 11 lowest reported temperatures of growth, most of all on the nitrides, against 79 K for guessing their median. In 11 temperatures of decomposition, many only bounds and none on Cu or Ni, it was off by 264 K (51%; +264 K), or 135 K (26%; +84 K) with graphite, against 66 K. Those figures count as 650 °C the 2 that didn't grow below that, and the 7 that didn't decompose (1 with graphite).", "Against the tabulated enthalpies of 26 whole reactions of 12 precursors (halides, carbonyls and RuO₄), for each molecule of precursor, the mean absolute error was 1.57 eV (47% of the mean size) in rev-vdW-DF2, 1.59 (47%) in r²SCAN+rVV10, 1.94 (57%) in optB88-vdW and 1.76 (52%) in RPBE. Every one was too far uphill in every method, so the methods' spread doesn't show this error. VASP repeated three of them in all but RPBE, and was a further 0.05 to 0.36 eV uphill (2% to 13% of the error). In rev-vdW-DF2, 93 differences between them of over 0.3 eV (5.1 on average) were 15% off, and 95% had the right sign. So rev-vdW-DF2 missed our pass mark (0.5 eV and 15%). For 3 that burn two precursors' ligands, the mean absolute error was 5.53 eV (8.9% of the mean size) in rev-vdW-DF2, 4.46 (7.1%) in r²SCAN+rVV10, 5.67 (9.1%) in optB88-vdW and 4.88 (7.8%) in RPBE. So rev-vdW-DF2 missed our pass mark (the same).", "Against 15 barriers of small molecules on Ru, Rh, Ir and NiAl, derived from measurements (three are those of functionals that match molecular beams, one of them RPBE), the mean absolute error was 0.41 eV (46% of the mean size) in rev-vdW-DF2, 0.50 (55%) in r²SCAN+rVV10, 0.35 (39%) in optB88-vdW and 0.16 (18%) in RPBE. On average rev-vdW-DF2 put the 7 from the gas 0.56 eV (77%) too low, the 5 splittings on the surface 0.29 eV (31%) too low and the 3 recombinations 0.28 eV (22%) too high. In rev-vdW-DF2, 29 differences between them of over 0.2 eV (0.87 on average) were 58% off, and 86% had the right sign. So rev-vdW-DF2 missed our pass mark (0.2 eV and 25%, with differences under 50% off and 85% right in sign). RPBE met it. Trends between faces are barely tested. No measured case had a halogen, a precursor or a large ligand, or was on Mo or a silicide.", "Against 9 binding energies of H, O and small molecules on Ru, Rh and Ir, derived from measurements, the mean absolute error was 0.33 eV (29% of the mean size) in rev-vdW-DF2, 0.49 (43%) in r²SCAN+rVV10, 0.33 (29%) in optB88-vdW and 0.29 (25%) in RPBE. In rev-vdW-DF2, all of them were too strong. RPBE's error is mostly that of NH₃ and two alkanes, which it binds too weakly or not at all. In rev-vdW-DF2, 7 differences between them of over 0.2 eV (0.61 on average) were 25% off, and 100% had the right sign. So rev-vdW-DF2 missed our pass mark (0.2 eV and 25%, with differences under 50% off and 85% right in sign). Trends between faces are barely tested. No measured case had a halogen, a precursor or a large ligand, or was on Mo or a compound."], "this_network": {"fragments": 47, "steps": {"with a saddle": 70, "with no saddle on their lowest proposed path": 1, "with an estimated top": 3, "dropped, since a fragment of theirs falls apart by itself": 1}, "layers": 10}, "how_steps_are_given": "Each functional's list is the reaction energy and the barrier (electronic, in eV), and log10 of the rate constant per second at 200, 300 and 400 °C. All are for the bare face, and count from reactants that lie apart, so crowding changes them. A rate is the constant times each reactant's coverage, and a landing's is for one site at its dose's pressure. The bonds and the prefactor are rev-vdW-DF2's, and the prefactor goes with the electronic barrier at 300 °C. The lists of fastest steps rank only scissions, chosen transfers and desorption, and not additions or most other reverse steps, which may be faster.", "cycle": {"simulation": "rev-vdW-DF2's at 350 °C", "outcome": "self-limited growth, with solid C favoured; a dose converts or removes nearly all of the main solid within reach, so the amounts may depend on that assumed depth", "its last cycle's balance for each Zr atom, to two figures, without traces but with side reactions, which an endless supply of gas can make huge": "ZrBr4(g) + 110 Al(CH3)3(g) → 0.99 ZrAl3(s) + 2 Al(CH3)2Br(g) + 110 AlH(CH3)2(g) + 0.62 AlBr3(g) + 0.13 AlBr(g) + 0.97 C2H4(g) + 57 C2H2(g) + 60 H2(g) + 5.1 CH3(g) + 0.65 CH4(g)", "route": "One closed route along that cycle's net flows, for one unit of ZrAl3. Others run beside it, so its net reaction needn't be the balance. By rev-vdW-DF2's free energies, about 1e-3 Pa of each by-product would stop it, and the model lets none build up. On balance this route takes up no H2.", "net": {"reaction": "ZrBr4(g) + 7 Al(CH3)3(g) → ZrAl3(s) + 4 Al(CH3)2Br(g) + 13 CH3(g)", "electronic energy, and free energy at 200, 300 and 400 °C with each gas at 1 bar, in eV": {"rev-vdW-DF2": [22.09, 15.34, 14.15, 12.98], "r²SCAN+rVV10": [19.9, 13.16, 11.97, 10.8], "optB88-vdW": [22.21, 15.46, 14.27, 13.1], "RPBE": [20.7, 13.96, 12.77, 11.6]}, "agreement": "The functionals agree on the sign at 300 °C, where they differ by up to 2.30 eV, or 17% of its mean size."}, "doses": [{"dose": "ZrBr4", "sum": "2 ZrAl3(s) + ZrBr4(g) → 3 ZrAl2(s) + 4 Br*", "steps": [{"step": "ZrBr4(g) → ZrBr4*", "rev-vdW-DF2": [-2.52, 0.0, 3.6, 3.6, 3.5], "r²SCAN+rVV10": [-2.67, 0.0, 3.6, 3.6, 3.5], "optB88-vdW": [-2.5, 0.0, 3.6, 3.6, 3.5], "RPBE": [-1.15, 0.0, 3.6, 3.6, 3.5]}, {"step": "ZrBr4* → ZrBr3* + Br*", "rev-vdW-DF2": [0.32, 0.79, 4.7, 6.1, 7.2], "r²SCAN+rVV10": [0.4, 0.94, 3.1, 4.8, 6.0], "optB88-vdW": [0.33, 0.76, 5.0, 6.4, 7.4], "RPBE": [0.18, 6.4, 7.6, 8.4], "bonds_at_the_saddle": "Zr–Br 5.63 Å", "log10_prefactor": 13.1}, {"step": "ZrBr3* → ZrBr2* + Br*", "rev-vdW-DF2": [-0.26, 0.27, 9.8, 10.3, 10.7], "r²SCAN+rVV10": [-0.3, 0.29, 9.7, 10.2, 10.6], "optB88-vdW": [-0.25, 0.27, 9.9, 10.4, 10.7], "RPBE": [-0.43, 0.19, 10.7, 11.1, 11.3], "bonds_at_the_saddle": "Zr–Br 3.41 Å", "log10_prefactor": 12.7}, {"step": "ZrBr2* → ZrBr* + Br*", "rev-vdW-DF2": [0.09, 0.6, 5.7, 6.9, 7.7], "r²SCAN+rVV10": [0.1, 0.68, 5.0, 6.2, 7.1], "optB88-vdW": [0.09, 0.59, 5.9, 7.0, 7.8], "RPBE": [-0.03, 0.53, 6.6, 7.5, 8.2], "bonds_at_the_saddle": "Zr–Br 3.77 Å", "log10_prefactor": 12.2}, {"step": "ZrBr* → Zr* + Br*", "rev-vdW-DF2": [0.72, 1.14, 0.3, 2.4, 3.9], "r²SCAN+rVV10": [0.74, 1.23, -0.6, 3.2], "optB88-vdW": [0.75, 1.13, 0.4, 2.5, 4.0], "RPBE": [0.8, 1.19, -0.2, 2.0, 3.5], "bonds_at_the_saddle": "Zr–Br 3.70 Å", "log10_prefactor": 12.4}, {"step": "Zr* → Zr(s)", "reaction_energy_eV": {"rev-vdW-DF2": -0.55, "r²SCAN+rVV10": -0.43, "optB88-vdW": -0.56, "RPBE": -0.34}}, {"step": "ZrAl3(s) → ZrAl2(s) + Al*", "times": "2", "reaction_energy_eV": {"rev-vdW-DF2": 0.38, "r²SCAN+rVV10": 0.33, "optB88-vdW": 0.37, "RPBE": 0.32}}, {"step": "1/2 Zr(s) + Al* → 1/2 ZrAl2(s)", "times": "2", "reaction_energy_eV": {"rev-vdW-DF2": -0.83, "r²SCAN+rVV10": -0.98, "optB88-vdW": -0.8, "RPBE": -0.8}}]}, {"dose": "Al(CH3)3", "sum": "3 ZrAl2(s) + 7 Al(CH3)3(g) + 4 Br* → 3 ZrAl3(s) + 4 Al(CH3)2Br(g) + 13 CH3(g)", "steps": [{"step": "Al(CH3)3(g) → Al(CH3)3*", "times": "7", "rev-vdW-DF2": [-1.23, 0.0, 5.0, 4.9, 4.9], "r²SCAN+rVV10": [-1.44, 0.0, 5.0, 4.9, 4.9], "optB88-vdW": [-1.17, 0.0, 5.0, 4.9, 4.9], "RPBE": [-0.35, 0.0, 2.8, 2.4, 2.1]}, {"step": "Al(CH3)3* → Al(CH3)2* + CH3*, with no saddle by assumption", "times": "7", "note": "Many starts of Al(CH3)3* fell apart as they relaxed on the learned potential PET-MAD, so the simulation lets it split and rejoin with no saddle, beside any path that has one. DFT didn't test that.", "reaction_energy_eV": {"rev-vdW-DF2": 0.03, "r²SCAN+rVV10": 0.13, "optB88-vdW": 0.02, "RPBE": -0.11}}, {"step": "Al(CH3)2* → Al(CH3)* + CH3*", "times": "7", "rev-vdW-DF2": [-0.11, 0.01, 12.6, 12.7, 12.7], "r²SCAN+rVV10": [-0.11, 0.04, 12.3, 12.4, 12.4], "optB88-vdW": [-0.12, 0.0, 12.7, 12.7, 12.7], "RPBE": [-0.23, 0.0, 12.7, 12.7, 12.7], "bonds_at_the_saddle": "Al–C 2.52 Å", "log10_prefactor": 12.7}, {"step": "Al(CH3)* + Br* → Al(CH3)Br*", "times": "4", "rev-vdW-DF2": [0.09, 0.15, 10.6, 10.9, 11.1], "r²SCAN+rVV10": [0.16, 0.24, 9.7, 10.1, 10.4], "optB88-vdW": [0.06, 0.13, 10.8, 11.1, 11.2], "RPBE": [0.15, 0.21, 10.0, 10.4, 10.7], "bonds_at_the_saddle": "Al–Br 3.05 Å", "log10_prefactor": 12.2}, {"step": "Al(CH3)* → Al* + CH3*", "times": "3", "rev-vdW-DF2": [0.13, 0.81, 3.8, 5.2, 6.2], "r²SCAN+rVV10": [0.23, 0.9, 2.8, 4.4, 5.5], "optB88-vdW": [0.11, 0.82, 3.6, 5.1, 6.1], "RPBE": [0.17, 0.91, 2.7, 4.3, 5.5], "bonds_at_the_saddle": "Al–C 2.36 Å", "log10_prefactor": 12.3}, {"step": "Al(CH3)Br* + CH3* → Al(CH3)2Br*", "times": "4", "note": "Its lowest proposed path had no saddle. Any further barrier is the height of a pose on that path over the lowest one.", "rev-vdW-DF2": [0.05, 0.05, 11.4, 11.6, 11.6], "r²SCAN+rVV10": [-0.03, 0.0, 12.1, 12.1, 12.0], "optB88-vdW": [0.06, 0.06, 11.3, 11.5, 11.6], "RPBE": [0.21, 0.21, 9.7, 10.2, 10.5], "log10_prefactor": 12.0}, {"step": "Al(CH3)2Br* → Al(CH3)2Br(g)", "times": "4", "rev-vdW-DF2": [1.52, 1.52, 2.3, 5.0, 6.8], "r²SCAN+rVV10": [1.67, 1.67, 0.7, 3.6, 5.7], "optB88-vdW": [1.48, 1.48, 2.7, 5.3, 7.1], "RPBE": [0.64, 0.64, 11.7, 12.7, 13.1], "log10_prefactor": 18.3}, {"step": "ZrAl2(s) + Al* → ZrAl3(s)", "times": "3", "reaction_energy_eV": {"rev-vdW-DF2": -0.38, "r²SCAN+rVV10": -0.33, "optB88-vdW": -0.37, "RPBE": -0.32}}, {"step": "CH3* → CH3(g)", "times": "13", "rev-vdW-DF2": [2.19, 2.19, -6.6, -2.8, -0.2], "r²SCAN+rVV10": [2.03, 2.03, -5.0, -1.5, 1.0], "optB88-vdW": [2.19, 2.19, -6.7, -2.8, -0.2], "RPBE": [1.84, 1.84, -3.0, 0.2, 2.4], "log10_prefactor": 16.4}]}]}, "competing_reactions": {"fastest_steps_of_each_reactant_and_ligand": {"ZrBr4*": [{"step": "ZrBr4* + Al(CH3)2* → Al(CH3)2Br* + ZrBr3*", "rev-vdW-DF2": [0.35, 5.7, 6.8, 7.7], "r²SCAN+rVV10": [0.42, 0.7, 4.8, 6.2, 7.1], "optB88-vdW": [0.34, 0.6, 5.9, 7.0, 7.8], "RPBE": [0.3, 0.73, 4.5, 5.9, 6.8], "bonds_at_the_saddle": "Zr–Br 3.58 Å, Al–Br 2.78 Å", "log10_prefactor": 12.3}, {"step": "ZrBr4* → ZrBr3* + Br*", "values": "as above"}, {"step": "ZrBr4* + Al* → ZrBr3* + AlBr*", "note": "Its top is the highest of several saddles.", "rev-vdW-DF2": [0.71, 0.91, 3.1, 4.8, 6.0], "r²SCAN+rVV10": [0.74, 1.03, 1.9, 3.8, 5.1], "optB88-vdW": [0.7, 0.94, 2.8, 4.6, 5.8], "RPBE": [0.47, 0.85, 3.8, 5.4, 6.5], "bonds_at_the_saddle": "Zr–Br 3.49 Å, Br–Al 2.36 Å", "log10_prefactor": 12.8}, {"step": "ZrBr4* → ZrBr4(g)", "rev-vdW-DF2": [2.52, 2.52, -8.4, -3.9, -0.8], "r²SCAN+rVV10": [2.67, 2.67, -10.0, -5.2, -1.9], "optB88-vdW": [2.5, 2.5, -8.2, -3.7, -0.6], "RPBE": [1.15, 1.15, 6.3, 8.2, 9.5], "log10_prefactor": 18.3}], "Al(CH3)3*": [{"step": "Al(CH3)3* → Al(CH3)2* + CH3*", "note": "In DFT further bonds parted beyond its top.", "rev-vdW-DF2": [0.03, 0.03, 12.6, 12.6, 12.7], "r²SCAN+rVV10": [0.13, 0.13, 12.4, 12.4, 12.5], "optB88-vdW": [0.02, 0.02, 12.6, 12.6, 12.7], "RPBE": [-0.11, 0.01, 12.7, 12.7, 12.7], "bonds_at_the_saddle": "Al–C 2.56 Å", "log10_prefactor": 12.9}, {"step": "Al(CH3)3* → Al(CH3)3(g)", "rev-vdW-DF2": [1.23, 1.23, 5.9, 8.0, 9.4], "r²SCAN+rVV10": [1.44, 1.44, 3.6, 6.1, 7.8], "optB88-vdW": [1.17, 1.17, 6.4, 8.4, 9.8], "RPBE": [0.35, 0.35, 13.0, 13.1, 13.1], "log10_prefactor": 18.8}, {"step": "ZrBr4* + Al(CH3)3* → Al(CH3)3Br* + ZrBr3*", "rev-vdW-DF2": [1.05, -4.1, -1.1, 1.0], "r²SCAN+rVV10": [1.32, 1.81, -6.3, -2.9, -0.5], "optB88-vdW": [0.91, 1.48, -2.8, 0.0, 2.0], "RPBE": [0.61, 1.63, -4.5, -1.4, 0.8], "bonds_at_the_saddle": "Zr–Br 3.86 Å, Al–Br 2.77 Å", "log10_prefactor": 13.0}], "H2*": [{"step": "H2* → H2(g)", "rev-vdW-DF2": [0.06, 0.06, 11.4, 11.4, 11.3], "r²SCAN+rVV10": [0.05, 0.05, 11.5, 11.4, 11.4], "optB88-vdW": [0.07, 0.07, 11.3, 11.3, 11.2], "RPBE": [-0.01, 0.0, 12.1, 11.9, 11.8], "log10_prefactor": 11.9}, {"step": "H2* → 2 H*", "note": "Its top is the highest of several saddles.", "rev-vdW-DF2": [-0.5, 0.49, 5.4, 6.1, 6.6], "r²SCAN+rVV10": [-0.6, 0.51, 5.2, 6.0, 6.5], "optB88-vdW": [-0.48, 0.59, 4.4, 5.3, 5.9], "RPBE": [-0.38, 0.65, 3.7, 4.7, 5.4], "bonds_at_the_saddle": "H–H 1.08 Å", "log10_prefactor": 10.4}, {"step": "H2* + Br* → HBr* + H*", "rev-vdW-DF2": [1.4, 1.53, -5.8, -3.0, -1.2], "r²SCAN+rVV10": [1.46, 1.61, -6.6, -3.8, -1.8], "optB88-vdW": [1.45, 1.59, -6.4, -3.6], "RPBE": [1.44, -6.4, -3.6, -1.7], "bonds_at_the_saddle": "H–H 1.73 Å, H–Br 1.47 Å", "log10_prefactor": 10.4}], "CH3*": [{"step": "CH3* → CH2* + H*", "rev-vdW-DF2": [-0.19, 1.27, -0.1, 2.0, 3.5], "r²SCAN+rVV10": [-0.21, 1.28, -0.2, 1.9, 3.4], "optB88-vdW": [-0.19, 1.35, -0.9, 1.3, 2.9], "RPBE": [-0.04, 1.44, -1.8, 0.6, 2.3], "bonds_at_the_saddle": "C–H 1.62 Å", "log10_prefactor": 13.2}, {"step": "CH3* → CH3(g)", "values": "as above"}]}, "the_precursor_alone": {"about": "One dose and purge of the precursor on the clean face at 400 °C, in rev-vdW-DF2's simulation.", "gases_given_off_less_taken_up_per_nm2": {"ZrBr4(g)": -1.2, "AlBr3(g)": 0.87, "AlBr(g)": 0.32}, "left_on_each_nm2": {"Br*": 1.8}, "one_of_its_routes": "2 ZrAl3(s) + ZrBr4(g) → 3 ZrAl2(s) + 4 Br*", "steps": [{"step": "ZrBr4(g) → ZrBr4*", "values": "as above"}, {"step": "ZrBr4* → ZrBr3* + Br*", "values": "as above"}, {"step": "ZrBr3* → ZrBr2* + Br*", "values": "as above"}, {"step": "ZrBr2* → ZrBr* + Br*", "values": "as above"}, {"step": "ZrBr* → Zr* + Br*", "values": "as above"}, {"step": "Zr* → Zr(s)", "values": "as above"}, {"step": "ZrAl3(s) → ZrAl2(s) + Al*", "times": "2", "values": "as above"}, {"step": "1/2 Zr(s) + Al* → 1/2 ZrAl2(s)", "times": "2", "values": "as above"}]}, "by_thermodynamics": {"about": "Each reactant's most favourable overall reaction by itself or with the film, whatever its rate, among the calculated solids and this network's gases, by rev-vdW-DF2's free energy at 300 °C.", "ZrBr4": "none", "Al(CH3)3": {"reaction": "9/13 ZrAl3(s) + Al(CH3)3(g) → 10/13 Al4C3(s) + 9/13 ZrC(s) + 9/2 H2(g)", "electronic energy, and free energy at 200, 300 and 400 °C with each gas at 1 bar, in eV": {"rev-vdW-DF2": [0.05, -2.14, -2.42, -2.72], "r²SCAN+rVV10": [0.12, -2.06, -2.35, -2.65], "optB88-vdW": [-0.24, -2.43, -2.71, -3.01], "RPBE": [1.48, -0.71, -0.99, -1.29]}, "agreement": "The functionals agree on the sign at 300 °C, where they differ by up to 1.72 eV, or 81% of its mean size."}, "H2": "none"}, "decomposition_in_the_gas": {"method": "Single points in Gaussian bases in our DFT code, on PBE0-D3(BJ) structures, for the single steps that a search with the learned potential OrbMol-v2 found likeliest. Saddles have transition-state theory's rates, and bonds that break without one a ceiling, from rejoining at every collision. The rates are for 10 Pa of the vapour in 100 Pa of N2, and are forward ones alone, so less is lost where the products rejoin. Surfaces, chains and routes of several steps aren't counted, and can be far faster. Against 5 measured rates of silanes' and aluminium alkyls' eliminations at high pressure, the rates were off by a mean factor of 18.1 in ωB97M-V, 19.8 in PBE0-D3(BJ) and 86.0 in r²SCAN-D4. As free-energy barriers, in ωB97M-V, 8 differences between them of over 0.2 eV (0.68 on average) were 29% off, and 100% had the right sign. So ωB97M-V missed our pass mark (tenfold, with differences under 50% off and 85% right in sign). No transition metal's rate was checked, nor the slowing at low pressure. These rates aren't in the simulation.", "ZrBr4": {"fastest_at_400_°C": "ZrBr4 → ZrBr3 + Br", "log10 of a ceiling on the calculated channels' forward rate per second at 200, 300 and 400 °C": {"ωB97M-V": [-26.1, -18.9, -14.0], "PBE0-D3(BJ)": [-27.4, -20.0, -14.9], "r²SCAN-D4": [-28.3, -20.7, -15.5], "ωB97M(2)": [-27.6, -20.1, -15.0], "CCSD(T)": [-27.6, -20.1, -15.0]}}, "Al(CH3)3": {"fastest_at_400_°C": "Al(CH3)3 → Al(CH3)2 + CH3", "log10 of a ceiling on the calculated channels' forward rate per second at 200, 300 and 400 °C": {"ωB97M-V": [-21.6, -14.8, -9.9], "PBE0-D3(BJ)": [-18.9, -12.6, -8.1], "r²SCAN-D4": [-17.6, -11.4, -7.1], "ωB97M(2)": [-21.1, -14.3, -9.6], "CCSD(T)": [-20.3, -13.7, -9.0]}}, "H2": {"fastest_at_400_°C": "H2 → 2 H", "log10 of a ceiling on the calculated channels' forward rate per second at 200, 300 and 400 °C": {"ωB97M-V": [-39.8, -31.6, -25.8], "PBE0-D3(BJ)": [-38.0, -30.1, -24.5], "r²SCAN-D4": [-39.4, -31.3, -25.6], "ωB97M(2)": [-39.8, -31.6, -25.8], "CCSD(T)": [-40.2, -31.9, -26.1]}}}}, "simulated_growth": {"about": "Simulated every 25 °C. Growth is the metal's atoms a nm² in the last cycle, and counts from 0.15. It's unlimited, as in chemical vapour deposition, if it's over 30 or if a dose of the precursor by itself still deposits over a quarter as much after 200 to 1,900 s of it, on the shared steps, which lack any traps or routes that this cycle's add. That deposit may then still be changing, by tenfold or more. What one reactant deposits otherwise is named at about that share, and etching is a net loss of the metal. Such rates assume an endless supply of gas. Self-limited growth needn't be saturated, since the cycle may clear the residues that stop a reactant by itself. A window is where growth is self-limited, the metal's share of the deposit is within 9 at.% of the film's, the precursor doesn't go on depositing with its residues, and no foreign solid is named. One is named only if it's favoured at the end of every dose (in unlimited growth, of the precursor's), among the elements and the incomplete set of compounds, nearly all binary, that were calculated. The face also has to hold over one atom a nm² of each of its foreign elements, even if only in whole ligands, so a solid may be favoured within a window too. Of several, the one that gains most for each of its atoms is named, though another may be more stable. All four functionals put every checked deposition from a halide, a carbonyl or RuO4 too far uphill, by about half of its enthalpy's mean size, so a lack of growth, or etching, may be false even where they agree.", "doubt": "In rev-vdW-DF2 at 300 and 350 to 400 °C a dose converts or removes nearly all of the main solid in the one layer within reach, so with a deeper reach it might go on.", "rev-vdW-DF2": {"°C": [100, 150, 200, 250, 300, 350, 400], "Zr in a cycle": [0.067, 0, 0.014, 0.11, 0.55, 0.91, 2.1], "Al in a cycle": [0.05, 0, 0.022, 0.23, 1.4, 2.7, 6.4], "Zr from the precursor alone": [0, 0, 0, 0, 0, 0, 0], "still_changing_in_the_last_cycle": "100 °C", "earlier_cycles_that_did_grow_where_the_last_doesn't,_if_ten_or_more": {"125 °C": 18}, "at_250_°C_where_the_cycles_give_no_growth": {"left_on_each_nm2": {"C2H2*": 4.6, "CH2*": 1.1, "C*": 0.058, "C2*": 0.056}, "most_limiting_step": "CH3* → CH2* + H*, in the dose and purge of Al(CH3)3. Its barrier on the bare face is 1.27 eV. Made ten times faster both ways, it raises the growth a few cycles later from 0.11 to 0.26, the most of 16 tried that pile up no residue. Over the last 20 of 200 more cycles the mean growth is 0.26 with that haste, and 0.11 without."}}, "r²SCAN+rVV10": {"°C": [100, 150, 200, 250, 300, 350, 400], "Zr in a cycle": [0.013, 0, 0.014, 0.21, 1.0, 2.2, 5.3], "Al in a cycle": [-0.0096, 0.0091, 0.029, 0.5, 3.0, 8.9, 59], "Zr from the precursor alone": [0, 0, 0, 0, 0, 0, 0], "atoms from Al(CH3)3 alone, in one dose after a long exposure of the clean face": [0, 0, 0, 0.02, 6.8, 56], "still_changing_in_the_last_cycle": "125 °C", "earlier_cycles_that_did_grow_where_the_last_doesn't,_if_ten_or_more": {"150 °C": 10}, "at_225_°C_where_the_cycles_give_no_growth": {"left_on_each_nm2": {"C2H2*": 6.5, "CH2*": 0.42}, "most_limiting_step": "CH2CH* + H* → C2H4*, in the dose and purge of H2. Its barrier on the bare face is 1.04 eV. Made ten times faster both ways, it raises the growth a few cycles later from 0.036 to 0.11, the most of 18 tried that pile up no residue. Over the last 20 of 200 more cycles the mean growth is 0.1 with that haste, and 0.036 without."}}, "optB88-vdW": {"°C": [100, 150, 200, 250, 300, 350, 400], "Zr in a cycle": [0.097, 0, 0, 0.048, 0.11, 0.1, 0.33], "Al in a cycle": [0.054, 0, -0.049, 0.041, 0.17, 0.19, 0.69], "Zr from the precursor alone": [0, 0, -0.0079, 0, 0, 0, 0], "still_changing_in_the_last_cycle": "125 and 200 to 225 °C", "earlier_cycles_that_did_grow_where_the_last_doesn't,_if_ten_or_more": {"100 °C": 23, "125 °C": 64}, "at_350_°C_where_the_cycles_give_no_growth": {"left_on_each_nm2": {"C*": 8.1, "C2*": 0.35}, "most_limiting_step": "CH3* → CH3(g), in the dose and purge of Al(CH3)3. Its barrier on the bare face is 2.19 eV. Made ten times faster both ways, it raises the growth a few cycles later from 0.1 to 1.6, the most of 19 tried that pile up no residue. Over the last 20 of 200 more cycles the mean growth is 1.6 with that haste, and 0.1 without."}}, "RPBE": {"°C": [100, 150, 200, 250, 300, 350, 400], "Zr in a cycle": [0.029, 0.063, 0.059, 0.12, 0.073, 0.45, 3.7], "Al in a cycle": [-0.04, 0, 0.045, 0.18, 0.14, 1.1, 12], "Zr from the precursor alone": [0, 0, 0.0066, 0, 0, -0.0076, "etches all within reach"], "atoms from Al(CH3)3 alone, in one dose after a long exposure of the clean face": [0, 0, -0.019, 0, 0, 0, 3.2], "still_changing_in_the_last_cycle": "125 and 175 °C", "earlier_cycles_that_did_grow_where_the_last_doesn't,_if_ten_or_more": {"150 °C": 13, "175 °C": 44, "200 °C": 25}, "at_200_°C_where_the_cycles_give_no_growth": {"left_on_each_nm2": {"CH2*": 8.7}, "most_limiting_step": "CH3* → CH3(g), in the dose and purge of Al(CH3)3. Its barrier on the bare face is 1.84 eV. Made ten times faster both ways, it raises the growth a few cycles later from 0.059 to 0.14, the most of 18 tried that pile up no residue. Over the last 20 of 200 more cycles the mean growth is 0.2 with that haste, and 0.059 without."}}, "rev-vdW-DF2, if every adsorbate crowds every other": {"50 °C": "no growth of ZrAl3", "75 °C": "no growth of ZrAl3, with solid ZrH2 favoured", "100 to 300 °C": "no growth of ZrAl3, with solid ZrC favoured", "325 to 400 °C": "self-limited growth, off the film's composition, with solid ZrC favoured", "425 °C": "self-limited growth, with solid ZrC favoured", "450 °C": "self-limited growth", "475 to 625 °C": "self-limited growth; a dose converts or removes nearly all of the main solid within reach, so the amounts may depend on that assumed depth", "650 °C": "the cycles deposit an excess of the co-reactant's metal, off the film's composition; a dose converts or removes nearly all of the main solid within reach, so the amounts may depend on that assumed depth; the co-reactant by itself, from the clean face, goes on depositing its own metal"}, "rev-vdW-DF2, if a metal atom can join or leave the film with one halogen, as at a kink": {"50 to 275 °C": "no growth of ZrAl3, with solid ZrC favoured", "300 °C": "self-limited growth, with solid ZrC favoured; a dose converts or removes nearly all of the main solid within reach, so the amounts may depend on that assumed depth", "325 to 425 °C": "self-limited growth, with solid C favoured; a dose converts or removes nearly all of the main solid within reach, so the amounts may depend on that assumed depth", "450 to 475 °C": "self-limited growth; a dose converts or removes nearly all of the main solid within reach, so the amounts may depend on that assumed depth", "500 to 650 °C": "the cycles deposit an excess of the co-reactant's metal, off the film's composition; a dose converts or removes nearly all of the main solid within reach, so the amounts may depend on that assumed depth; the co-reactant by itself, from the clean face, goes on depositing its own metal"}}, "one_simulated_cycle": {"about": "Cycle 4 of rev-vdW-DF2's simulation at 350 °C, on each nm². Only the largest amounts are given.", "doses": [{"dose": "ZrBr4", "gases_given_off_less_taken_up": {"ZrBr4(g)": -0.91, "AlBr3(g)": 0.57, "H2(g)": 0.36, "C2H2(g)": 0.25, "AlBr(g)": 0.12}, "left_after_its_purge": {"C2*": 3.0, "C*": 2.0, "Br*": 0.71, "AlBr3*": 0.28, "AlBr2*": 0.14, "C2H2*": 0.061}, "change_in_solids": {"ZrAl2(s)": 1.8, "ZrAl3(s)": -1.0, "Zr2Al3(s)": 0.05}}, {"dose": "Al(CH3)3", "gases_given_off_less_taken_up": {"Al(CH3)3(g)": -100, "AlH(CH3)2(g)": 98, "H2(g)": 56, "C2H2(g)": 51, "CH3(g)": 4.6, "Al(CH3)2Br(g)": 1.8, "CH4(g)": 0.58}, "left_after_its_purge": {"C2*": 3.2, "C*": 2.2, "Al*": 1.9, "C2H2*": 0.89, "CH2*": 0.068}, "change_in_solids": {"ZrAl3(s)": 1.9, "ZrAl2(s)": -1.8, "Zr2Al3(s)": -0.05}}, {"dose": "H2", "gases_given_off_less_taken_up": {"C2H4(g)": 0.81, "C2H2(g)": 0.23, "CH4(g)": 0.016}, "left_after_its_purge": {"C2*": 2.6, "C*": 2.1, "Al*": 1.9, "C2H2*": 0.56, "CH*": 0.11, "CH2*": 0.054}, "change_in_solids": {}}]}, "simulated_window_up_to_400_°C": {"rev-vdW-DF2": "none", "r²SCAN+rVV10": "none", "optB88-vdW": "none", "RPBE": "350 °C", "agreement": "The functionals disagree on whether there is one.", "rev-vdW-DF2, if every adsorbate crowds every other": "none", "rev-vdW-DF2, if a metal atom can join or leave the film with one halogen, as at a kink": "none", "self-limited growth, without the window's other conditions": {"rev-vdW-DF2": "275 to 400 °C", "r²SCAN+rVV10": "250 °C", "optB88-vdW": "375 to 400 °C", "RPBE": "225 and 350 °C"}}}